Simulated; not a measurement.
{"formula": "Y2ZnO4", "space_group": "C2/m", "property": "point defect", "of": {"defect": "interstitial Zn"}, "method": {"name": "HSE06 supercell at one k-point, with the atoms held where r²SCAN left them after a search in PBEsol, and corrected for its size", "program": "VASP 6.6.1, with our DFT code for the band gap and the permittivities, and pydefect 0.10.1 for the correction"}, "notes": ["Charges from +2 to 0 were calculated, in a supercell of 70 atoms whose images lie 9.7 Å apart. There, at one mean-value k-point, away from Γ, VASP relaxed seven defect structures with PBEsol, and then, with r²SCAN, the best at each charge that the defect held. A relaxation stops, often at its first step in the second functional, once it is predicted to gain under 4 meV more in the first or 8 meV in the second, and that gain is counted. One that runs out of steps may have up to 50 meV left. The size correction (after Kumagai and Oba) uses a static permittivity of 11 to 25 by axis.", "Only its likeliest places were calculated, so a lower one may have been missed. Only the nearest neighbours are listed, so longer bonds may be left out.", "The remaining notes are on the crystal's structure and ground state.", "The gap in r²SCAN is typically 20 to 30% too narrow, by our tests."], "caution": "Some of these results are doubtful; see the notes after them.", "values": {"host_band_gap_eV": 4.63, "stable_charges": [2, 0], "further_charges_may_be_stable": true, "transition_levels": [{"charges": "+2/0", "above_valence_band_eV": 2.62, "below_conduction_band_eV": 2.01}]}, "structure": {"cell": {"a": 13.357, "b": 3.541, "c": 9.724, "beta": 121.08}, "sites": [["Y", "4i", 0.1132, 0, 0.4517], ["Y", "4i", 0.3433, 0, 0.1874], ["Zn", "4i", 0.349, 0, 0.7898], ["O", "4i", 0.0809, 0, 0.6544], ["O", "4i", 0.2548, 0, 0.3677], ["O", "4i", 0.298, 0, 0.9326], ["O", "4i", 0.4546, 0, 0.7211]], "relaxed_in": "r²SCAN", "starting_structure": "a guess, made by putting other elements into another crystal's structure, and relaxing or resizing it with learned potentials"}, "ground_state": {"method": "r²SCAN", "program": "our DFT code", "energy_above_hull_meV_per_atom": 63, "magnetic_order": "none"}, "notes_on_the_results": {"notes": ["VASP then ran HSE06 on three of the defect's structures and on the perfect cell, with the atoms held. Those are the states that were stable in r²SCAN or might become so, and the hybrid hasn't tested any other charge. The valence-band top is the perfect cell's highest level, moved by r²SCAN's step from its k-point to the true top, and the gap of 4.6 eV is HSE06's by our DFT code.", "As the Fermi level rises through the gap, the defect's charge goes from +2 to 0. (+2/0) lies 2.62 eV above the valence-band top and 2.01 eV below the conduction-band bottom. It takes more than one electron at once (negative U), and there the charge +1 lies 0.15 eV higher. No negative state was found to be stable in the gap.", "Counting from the valence-band top, the study from r²SCAN's energies, in the same gap, has (+2/0) at 2.53 eV.", "At a charge of +2, it has 4 O at 2.04 to 2.16 Å. At a charge of 0, it has 4 Zn at 2.67 Å, 8 O at 2.85 to 3.22 Å and 3 Y at 3.65 to 3.70 Å.", "No run was made at a negative charge, since the search stops where PBEsol shows no level of the defect's own for more electrons, so such a state isn't ruled out.", "HSE06 often makes so wide a gap too narrow, by a few tenths of an eV or, in the widest, by over 2 eV, so levels may lie further from one edge or both than is given, and one just inside the true gap may be missed."], "on_the_method": {"known_error": "This sort of defect wasn't checked systematically, but donors' levels deeper than 0.1 eV were 0.3 eV from measured ones on average, and anion vacancies' 0.5 eV."}}, "run_times": {"this_property": ["Our DFT code, r²SCAN single point (14 atoms, 54 k-points): 9 s on 4 vCPUs (Intel Xeon).", "Our DFT code, HSE06 single point with band energies (14 atoms, 36 k-points, bands at 2 k-points): 43 s on 16 vCPUs (Intel Xeon).", "Our DFT code, r²SCAN single point with band energies (14 atoms, 108 k-points, bands at 4 k-points): 16 s on 4 vCPUs (Intel Xeon).", "Our DFT code, r²SCAN DFPT Γ-point phonons, permittivity and Born charges with their ground state (14 atoms, 54 k-points, further k-points of its own for the field's response): 34 s on 16 vCPUs (AMD EPYC).", "pydefect, finite-size charge corrections, 9 runs: 2 to 3 s each on 4 vCPUs, summing to 22 s.", "Its runs, timed or not, include those on the perfect crystal, and the semilocal search for the defect's structures."]}}